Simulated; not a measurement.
{"material": "MoSi₂ on BAs(001)", "family": "semiconductors under one contact", "design": {"semiconductor": "BAs", "face": "(001)", "contact": "MoSi2"}, "name": "MoSi₂ on BAs(001)", "semiconductor": "BAs", "semiconductor_face": "(001)", "contact": "MoSi2", "contact_structure": "MoSi₂ type", "contact_space_group": "I4/mmm", "spin": "none, so any magnetic order is left out", "terminating_element": null, "segregated_element": null, "method": "Periodic cells of alternating semiconductor and contact, each with two interfaces and its own orientation of the contact, which takes the strain. The learned potential PET-MAD chose each cell's endings and arrangement. Our DFT code then relaxed all but the semiconductor's middle in r²SCAN (PAW, 480 eV). A barrier joins r²SCAN's Fermi level to the bulk's HSE06 band edges through the electrostatic potential in that middle, with spin–orbit coupling in the valence edge. It and the interface energy are means of the cell's two interfaces. The interface energy is against the bulk semiconductor and the strained contact, whose strain energy is the learned potential's, at the chemical potentials given, which are in the middle of any range that is left free, and against the pure element for any added atoms. That with no reservoir has each cell at the potentials that favour it least, of those that the two crystals allow. A relaxation has settled once its forces are under 0.12 eV/Å and the next step promises under 0.03 eV, or once they are under 0.35 eV/Å and two steps have gained under 0.03 eV.", "check_against_measurements": {"summary": "The calculated electron barriers were compared with 84 published values, for cleanly laid metals and a few silicides on 16 semiconductors, and their difference between two semiconductors under one contact was 0.42 eV off (root mean square), or 0.38 eV without two partly finished cases. Diamond, SiC, GaN and ZnO were then set aside, as their barriers had been 0.6 to 1.2 eV off in separate checks of changing the contact, and on the other eleven it was 0.30 eV off, against 0.58 eV for predicting none, with barriers that were 0.16 eV too low on average, and nearly 0.4 eV on ZnS, ZnTe and CdTe. The difference between two contacts on one III–V crystal was worse than predicting none, and so was that between two nitrides or other such compounds on Si or Ge. On Ge, counting a later comparison, six of the seven contacts that were calculated under 0.35 eV measure 0.49 to 0.60. The ordered alloys, InAs, GaSb, AlSb, AlP, BP, BAs, BeTe, CdSe, the polar faces of CdS, compound contacts on any of these but Si and Ge, hole barriers, interface energies and the effect of changing the face are unchecked.", "properties": {"electron barrier": {"bar": "missed, with an error in a change of 0.42 eV, against a bar of 0.40 and 1.50 for predicting no change, once two partly finished cases are counted", "least_change_taken_as_resolved": "0.45 eV"}}, "failed": {"a barrier's change between two contacts on one III–V crystal": "an error in a change of 0.22 eV, against a bar of 0.40 and 0.17 for predicting no change", "a barrier's change between two nitrides or other such compounds on Si or Ge": "an error in a change of 0.36 eV, against a bar of 0.40 and 0.26 for predicting no change"}}, "notes": ["arsenic's chemical potential is against its layers as r²SCAN relaxed them, which lie much further apart than in grey arsenic", "every interface is clean and at 0 K; the search lets the outer 3 to 4 Å of each crystal mix, which for a reactive metal can take up most or all of the contact, as that may be only 11 Å thick", "the search is short and can miss the lowest arrangement, and the barriers have no image lowering or band bending", "the k-mesh is shifted to leave out the zone's centre, so states at a band's very edge aren't sampled; a negative barrier means that the Fermi level lies in the band, and its size is rough", "VASP supplied the band edges' small steps from the k-mesh to the true extrema, and the spin–orbit shift"], "caution": "Some of these results are doubtful; see the notes after them.", "electron_barrier_eV": 1.58, "hole_barrier_eV": 0.18, "hse06_band_gap_eV": 1.76, "interface_energy_J_per_m2": 1.42, "interface_energy_with_no_reservoir_J_per_m2": 1.76, "values_are": "means over the cells", "cells_without_a_result": 0, "barrier_standard_error_eV": 0.1, "barrier_standard_error_is": "from the 0.14 eV by which such a contact's cells usually scatter", "chemical_potentials_against_the_elements_eV": {"B": -0.1, "As": -0.1, "Mo": -0.71, "Si": -0.35}, "cells": [{"contact_face": "(001)", "contact_strains_percent": [5.7, 5.7], "area_angstrom2": 45.8, "formula": "As36B32Mo16Si24", "electron_barrier_eV": 1.62, "hole_barrier_eV": 0.14, "interface_energy_J_per_m2": 1.45, "k_mesh": [4, 4, 1], "largest_force_eV_per_angstrom": 0.07, "relaxation_settled": true, "thickest_mixed_layer_angstrom": 0.0, "contact_atoms": 40, "contact_atoms_over_3.6_angstrom_from_the_semiconductors": 24, "structure_from_the_learned_potential": {"lattice_angstrom": [[6.769, 0.0, 0.0], [0.0, 6.769, 0.0], [3.356, 3.358, 34.463]], "species": ["Si", "Si", "Si", "Si", "Si", "Si", "Si", "Si", "Mo", "Mo", "Mo", "Mo", "As", "As", "As", "As", "B", "B", "B", "B", "As", "As", "As", "As", "B", "B", "B", "B", "As", "As", "As", "As", "B", "B", "B", "B", "As", "As", "As", "As", "B", "B", "B", "B", "As", "As", "As", "As", "B", "B", "B", "B", "As", "As", "As", "As", "B", "B", "B", "B", "As", "As", "As", "As", "B", "B", "B", "B", "As", "As", "As", "As", "B", "B", "B", "B", "As", "As", "As", "As", "Mo", "Mo", "Mo", "Mo", "Si", "Si", "Si", "Si", "Si", "Si", "Si", "Si", "Mo", "Mo", "Mo", "Mo", "Si", "Si", "Si", "Si", "Si", "Si", "Si", "Si", "Mo", "Mo", "Mo", "Mo"], "cartesian_positions_angstrom": [[3.4, 0.004, -13.441], [3.4, 3.389, -13.441], [0.016, 3.389, -13.441], [0.016, 0.004, -13.441], [1.709, 5.08, -12.007], [1.709, 1.695, -12.007], [5.094, 5.08, -12.007], [5.094, 1.695, -12.007], [3.4, 0.004, -10.923], [3.4, 3.389, -10.923], [0.015, 3.389, -10.923], [0.015, 0.004, -10.923], [3.386, 1.695, -8.987], [6.77, 1.695, -8.987], [3.386, 5.079, -8.987], [6.771, 5.079, -8.987], [5.077, 1.694, -7.773], [1.692, 5.079, -7.774], [1.692, 1.695, -7.774], [5.077, 5.079, -7.774], [5.077, 0.002, -6.584], [5.078, 3.387, -6.584], [1.694, 0.003, -6.584], [1.694, 3.387, -6.584], [3.385, 3.386, -5.385], [3.385, 6.77, -5.385], [0.001, 3.386, -5.385], [0.001, 6.771, -5.386], [3.385, 5.079, -4.19], [3.385, 1.694, -4.19], [0.0, 5.079, -4.19], [0.001, 1.694, -4.19], [5.077, 1.692, -2.992], [5.077, 5.077, -2.992], [1.692, 1.692, -2.992], [1.692, 5.077, -2.992], [5.077, 3.384, -1.795], [5.077, 6.769, -1.795], [1.692, 3.384, -1.795], [1.692, 6.769, -1.795], [0.0, 6.769, -0.598], [0.0, 3.384, -0.598], [3.384, 6.769, -0.598], [3.384, 3.384, -0.598], [0.0, 1.692, 0.598], [0.0, 5.077, 0.598], [3.384, 1.692, 0.598], [3.384, 5.077, 0.598], [1.692, 5.077, 1.795], [1.692, 1.692, 1.795], [5.077, 5.077, 1.795], [5.077, 1.692, 1.795], [1.692, 6.769, 2.992], [1.692, 3.384, 2.992], [5.077, 6.769, 2.992], [5.077, 3.384, 2.992], [3.384, 3.383, 4.188], [3.384, 6.766, 4.188], [-0.001, 3.382, 4.188], [-0.001, 6.767, 4.188], [3.383, 5.075, 5.387], [3.384, 1.69, 5.385], [-0.0, 5.075, 5.386], [-0.001, 1.69, 5.386], [5.075, 1.689, 6.582], [1.691, 1.689, 6.581], [1.691, 5.072, 6.582], [5.075, 5.073, 6.581], [5.075, 6.766, 7.78], [1.691, 6.766, 7.78], [1.691, 3.381, 7.781], [5.075, 3.381, 7.78], [6.767, 6.765, 8.97], [6.767, 3.381, 8.971], [3.382, 6.766, 8.97], [3.382, 3.381, 8.971], [6.763, 1.69, 10.183], [3.379, 1.69, 10.183], [6.763, 5.075, 10.183], [3.379, 5.075, 10.183], [1.687, 1.665, 12.118], [5.071, 1.665, 12.118], [5.071, 5.05, 12.118], [1.687, 5.05, 12.118], [6.764, 6.741, 13.2], [6.764, 3.357, 13.2], [3.38, 3.357, 13.2], [3.38, 6.741, 13.2], [1.681, 1.67, 14.636], [5.065, 1.67, 14.636], [5.065, 5.055, 14.636], [1.681, 5.055, 14.636], [3.376, 6.743, 15.909], [3.376, 3.358, 15.909], [6.76, 6.743, 15.909], [6.76, 3.358, 15.909], [5.066, 5.055, 17.172], [5.066, 1.67, 17.172], [1.682, 5.055, 17.172], [1.682, 1.67, 17.172], [3.373, 6.745, 18.486], [3.373, 3.361, 18.486], [6.757, 6.745, 18.486], [6.757, 3.361, 18.486], [1.681, 1.667, 19.748], [1.681, 5.052, 19.748], [5.066, 1.667, 19.748], [5.066, 5.052, 19.748]]}, "structure_relaxed_in_r2scan": {"lattice_angstrom": [[6.769, 0.0, 0.0], [0.0, 6.769, 0.0], [3.37, 3.358, 34.512]], "species": ["Si", "Si", "Si", "Si", "Si", "Si", "Si", "Si", "Mo", "Mo", "Mo", "Mo", "As", "As", "As", "As", "B", "B", "B", "B", "As", "As", "As", "As", "B", "B", "B", "B", "As", "As", "As", "As", "B", "B", "B", "B", "As", "As", "As", "As", "B", "B", "B", "B", "As", "As", "As", "As", "B", "B", "B", "B", "As", "As", "As", "As", "B", "B", "B", "B", "As", "As", "As", "As", "B", "B", "B", "B", "As", "As", "As", "As", "B", "B", "B", "B", "As", "As", "As", "As", "Mo", "Mo", "Mo", "Mo", "Si", "Si", "Si", "Si", "Si", "Si", "Si", "Si", "Mo", "Mo", "Mo", "Mo", "Si", "Si", "Si", "Si", "Si", "Si", "Si", "Si", "Mo", "Mo", "Mo", "Mo"], "cartesian_positions_angstrom": [[3.394, -0.0, -13.481], [3.394, 3.384, -13.48], [0.01, 3.384, -13.481], [0.01, -0.0, -13.481], [1.705, 5.077, -12.106], [1.705, 1.692, -12.106], [5.09, 5.077, -12.106], [5.09, 1.692, -12.106], [3.397, -0.0, -10.943], [3.397, 3.384, -10.943], [0.012, 3.384, -10.943], [0.012, -0.0, -10.943], [3.384, 1.692, -8.986], [6.768, 1.692, -8.986], [3.384, 5.077, -8.986], [6.768, 5.077, -8.986], [5.077, 1.692, -7.781], [1.692, 5.077, -7.781], [1.692, 1.692, -7.781], [5.077, 5.077, -7.781], [5.076, -0.0, -6.586], [5.076, 3.384, -6.586], [1.692, -0.0, -6.586], [1.692, 3.384, -6.586], [3.384, 3.385, -5.385], [3.384, 6.769, -5.385], [-0.0, 3.385, -5.385], [-0.0, 6.769, -5.385], [3.385, 5.077, -4.19], [3.385, 1.692, -4.19], [0.0, 5.077, -4.19], [0.0, 1.692, -4.19], [5.077, 1.692, -2.992], [5.077, 5.077, -2.992], [1.692, 1.692, -2.992], [1.692, 5.077, -2.992], [5.077, 3.384, -1.795], [5.077, 6.769, -1.795], [1.692, 3.384, -1.795], [1.692, 6.769, -1.795], [0.0, 6.769, -0.598], [0.0, 3.384, -0.598], [3.384, 6.769, -0.598], [3.384, 3.384, -0.598], [0.0, 1.692, 0.598], [0.0, 5.077, 0.598], [3.384, 1.692, 0.598], [3.384, 5.077, 0.598], [1.692, 5.077, 1.795], [1.692, 1.692, 1.795], [5.077, 5.077, 1.795], [5.077, 1.692, 1.795], [1.692, 6.769, 2.992], [1.692, 3.384, 2.992], [5.077, 6.769, 2.992], [5.077, 3.384, 2.992], [3.384, 3.383, 4.188], [3.384, 6.769, 4.188], [-0.0, 3.383, 4.188], [-0.0, 6.768, 4.188], [3.384, 5.076, 5.384], [3.384, 1.692, 5.385], [-0.001, 5.076, 5.384], [-0.001, 1.692, 5.385], [5.076, 1.69, 6.579], [1.691, 1.69, 6.579], [1.691, 5.075, 6.577], [5.076, 5.075, 6.577], [5.076, 6.767, 7.779], [1.691, 6.767, 7.779], [1.691, 3.384, 7.778], [5.076, 3.384, 7.778], [6.768, 6.766, 8.973], [6.768, 3.381, 8.973], [3.383, 6.766, 8.973], [3.383, 3.381, 8.973], [6.767, 1.691, 10.176], [3.383, 1.691, 10.176], [6.767, 5.076, 10.176], [3.383, 5.076, 10.176], [1.69, 1.659, 12.131], [5.074, 1.66, 12.131], [5.074, 5.044, 12.131], [1.69, 5.044, 12.131], [6.767, 6.734, 13.293], [6.767, 3.35, 13.293], [3.382, 3.35, 13.293], [3.382, 6.734, 13.293], [1.688, 1.668, 14.667], [5.073, 1.668, 14.667], [5.073, 5.052, 14.667], [1.688, 5.052, 14.667], [3.381, 6.741, 15.924], [3.381, 3.356, 15.924], [6.765, 6.741, 15.924], [6.765, 3.356, 15.924], [5.073, 5.052, 17.182], [5.073, 1.667, 17.182], [1.688, 5.052, 17.182], [1.688, 1.667, 17.182], [3.38, 6.741, 18.515], [3.38, 3.357, 18.515], [6.764, 6.741, 18.515], [6.764, 3.357, 18.515], [1.688, 1.665, 19.773], [1.688, 5.05, 19.773], [5.073, 1.665, 19.773], [5.073, 5.05, 19.773]]}}, {"contact_face": "(112)", "contact_strains_percent": [5.9, 5.7], "area_angstrom2": 45.8, "formula": "As35B32Mo12Si25", "electron_barrier_eV": 1.55, "hole_barrier_eV": 0.21, "interface_energy_J_per_m2": 1.38, "rough_electron_barriers_at_the_semiconductors_upper_and_lower_faces_from_the_field_in_its_middle_eV": [1.49, 1.6], "k_mesh": [4, 4, 1], "largest_force_eV_per_angstrom": 0.067, "relaxation_settled": true, "thickest_mixed_layer_angstrom": 0.2, "contact_atoms": 37, "contact_atoms_over_3.6_angstrom_from_the_semiconductors": 20, "structure_from_the_learned_potential": {"lattice_angstrom": [[6.769, 0.0, 0.0], [0.0, 6.769, 0.0], [-1.967, 1.89, 32.745]], "species": ["Mo", "Mo", "Si", "Si", "Si", "Si", "Mo", "Mo", "Si", "Si", "As", "As", "As", "Si", "B", "B", "B", "B", "As", "As", "As", "As", "B", "B", "B", "B", "As", "As", "As", "As", "B", "B", "B", "B", "As", "As", "As", "As", "B", "B", "B", "B", "As", "As", "As", "As", "B", "B", "B", "B", "As", "As", "As", "As", "B", "B", "B", "B", "As", "As", "As", "As", "B", "B", "B", "B", "As", "As", "As", "As", "B", "B", "B", "B", "As", "As", "As", "As", "Si", "Si", "Mo", "Mo", "Si", "Si", "Si", "Si", "Mo", "Mo", "Si", "Si", "Si", "Si", "Mo", "Mo", "Si", "Si", "Si", "Si", "Mo", "Mo", "Si", "Si", "Si", "Si"], "cartesian_positions_angstrom": [[0.464, 6.137, -12.905], [3.852, 2.747, -12.879], [4.793, 5.299, -12.197], [1.412, 1.885, -12.17], [5.446, 1.097, -11.652], [2.054, 4.471, -11.648], [3.036, 0.093, -11.061], [6.436, 3.524, -11.059], [0.61, 6.546, -10.414], [4.024, 3.36, -10.376], [6.766, 1.856, -9.03], [3.378, 5.236, -9.006], [3.382, 1.578, -8.974], [6.741, 4.859, -8.887], [1.688, 5.04, -7.793], [5.089, 1.662, -7.787], [1.69, 1.734, -7.787], [5.072, 5.116, -7.774], [1.679, 6.766, -6.613], [5.052, 3.391, -6.599], [1.71, 3.39, -6.565], [5.095, 6.77, -6.568], [3.388, 3.379, -5.363], [3.38, 6.779, -5.396], [-0.008, 3.39, -5.395], [0.008, 6.771, -5.377], [3.385, 5.083, -4.19], [3.384, 1.691, -4.184], [0.001, 5.079, -4.188], [0.002, 1.698, -4.19], [5.077, 1.692, -2.992], [5.077, 5.077, -2.992], [1.692, 1.692, -2.992], [1.692, 5.077, -2.992], [5.077, 3.384, -1.795], [5.077, 6.769, -1.795], [1.692, 3.384, -1.795], [1.692, 6.769, -1.795], [0.0, 6.769, -0.598], [0.0, 3.384, -0.598], [3.384, 6.769, -0.598], [3.384, 3.384, -0.598], [0.0, 1.692, 0.598], [0.0, 5.077, 0.598], [3.384, 1.692, 0.598], [3.384, 5.077, 0.598], [1.692, 5.077, 1.795], [1.692, 1.692, 1.795], [5.077, 5.077, 1.795], [5.077, 1.692, 1.795], [1.692, 6.769, 2.992], [1.692, 3.384, 2.992], [5.077, 6.769, 2.992], [5.077, 3.384, 2.992], [3.386, 3.382, 4.188], [3.382, 6.768, 4.188], [-0.003, 3.383, 4.188], [0.001, 6.767, 4.187], [3.382, 5.075, 5.382], [3.387, 1.691, 5.386], [0.002, 5.076, 5.386], [-0.003, 1.69, 5.382], [1.688, 1.696, 6.569], [5.072, 5.08, 6.569], [5.079, 1.683, 6.591], [1.695, 5.066, 6.591], [5.077, 3.398, 7.754], [1.692, 0.013, 7.753], [1.69, 3.364, 7.8], [5.074, 6.749, 7.8], [3.426, 3.376, 8.972], [0.042, 6.76, 8.971], [6.723, 3.384, 8.984], [3.338, 0.0, 8.983], [3.25, 5.053, 10.162], [6.635, 1.668, 10.162], [3.525, 1.684, 10.214], [0.141, 5.068, 10.214], [5.019, 5.665, 11.57], [1.635, 2.28, 11.57], [1.758, 4.692, 12.246], [5.143, 1.307, 12.245], [2.74, 0.312, 12.845], [6.124, 3.697, 12.847], [0.172, 6.452, 13.378], [3.557, 3.069, 13.376], [4.401, 5.5, 14.066], [1.016, 2.117, 14.067], [5.28, 1.266, 14.745], [1.893, 4.65, 14.748], [6.06, 3.856, 15.372], [2.673, 0.472, 15.368], [0.162, 6.355, 16.003], [3.545, 2.972, 16.003], [4.44, 5.482, 16.635], [1.058, 2.1, 16.637], [5.241, 1.296, 17.281], [1.857, 4.682, 17.294], [6.117, 3.787, 17.927], [2.732, 0.4, 17.922], [3.622, 2.919, 18.562], [0.232, 6.295, 18.563], [4.404, 5.52, 19.172], [1.025, 2.138, 19.18]]}, "structure_relaxed_in_r2scan": {"lattice_angstrom": [[6.769, 0.0, 0.0], [0.0, 6.769, 0.0], [-2.012, 1.889, 32.741]], "species": ["Mo", "Mo", "Si", "Si", "Si", "Si", "Mo", "Mo", "Si", "Si", "As", "As", "As", "Si", "B", "B", "B", "B", "As", "As", "As", "As", "B", "B", "B", "B", "As", "As", "As", "As", "B", "B", "B", "B", "As", "As", "As", "As", "B", "B", "B", "B", "As", "As", "As", "As", "B", "B", "B", "B", "As", "As", "As", "As", "B", "B", "B", "B", "As", "As", "As", "As", "B", "B", "B", "B", "As", "As", "As", "As", "B", "B", "B", "B", "As", "As", "As", "As", "Si", "Si", "Mo", "Mo", "Si", "Si", "Si", "Si", "Mo", "Mo", "Si", "Si", "Si", "Si", "Mo", "Mo", "Si", "Si", "Si", "Si", "Mo", "Mo", "Si", "Si", "Si", "Si"], "cartesian_positions_angstrom": [[0.47, 6.16, -12.914], [3.872, 2.766, -12.865], [4.774, 5.316, -12.199], [1.408, 1.918, -12.155], [5.463, 1.099, -11.602], [2.09, 4.505, -11.597], [3.03, 0.136, -11.082], [6.45, 3.632, -11.06], [0.661, 6.487, -10.464], [4.065, 3.367, -10.356], [6.751, 1.82, -9.052], [3.373, 5.243, -9.032], [3.387, 1.588, -8.978], [6.736, 4.861, -8.853], [1.685, 5.055, -7.815], [5.086, 1.647, -7.797], [1.686, 1.723, -7.805], [5.071, 5.11, -7.787], [1.68, 6.769, -6.613], [5.052, 3.381, -6.603], [1.697, 3.388, -6.579], [5.094, 6.764, -6.566], [3.381, 3.372, -5.377], [3.38, 6.779, -5.399], [-0.01, 3.386, -5.401], [0.009, 6.766, -5.378], [3.383, 5.08, -4.197], [3.382, 1.687, -4.187], [0.001, 5.073, -4.19], [-0.0, 1.695, -4.194], [5.077, 1.692, -2.992], [5.077, 5.077, -2.992], [1.692, 1.692, -2.992], [1.692, 5.077, -2.992], [5.077, 3.384, -1.795], [5.077, 6.769, -1.795], [1.692, 3.384, -1.795], [1.692, 6.769, -1.795], [0.0, 6.769, -0.598], [0.0, 3.384, -0.598], [3.384, 6.769, -0.598], [3.384, 3.384, -0.598], [0.0, 1.692, 0.598], [0.0, 5.077, 0.598], [3.384, 1.692, 0.598], [3.384, 5.077, 0.598], [1.692, 5.077, 1.795], [1.692, 1.692, 1.795], [5.077, 5.077, 1.795], [5.077, 1.692, 1.795], [1.692, 6.769, 2.992], [1.692, 3.384, 2.992], [5.077, 6.769, 2.992], [5.077, 3.384, 2.992], [3.388, 3.382, 4.19], [3.382, 6.768, 4.191], [-0.002, 3.384, 4.191], [0.004, 6.767, 4.19], [3.382, 5.074, 5.388], [3.388, 1.69, 5.394], [0.004, 5.075, 5.394], [-0.003, 1.689, 5.388], [1.688, 1.695, 6.577], [5.072, 5.08, 6.577], [5.083, 1.679, 6.601], [1.698, 5.064, 6.6], [5.081, 3.396, 7.768], [1.696, 0.011, 7.767], [1.693, 3.36, 7.817], [5.077, 6.745, 7.817], [3.429, 3.367, 8.989], [0.045, 6.751, 8.989], [6.727, 3.386, 9.004], [3.342, 0.002, 9.003], [3.26, 5.051, 10.17], [6.645, 1.667, 10.17], [3.538, 1.674, 10.252], [0.154, 5.058, 10.253], [5.017, 5.691, 11.559], [1.634, 2.307, 11.56], [1.799, 4.669, 12.272], [5.183, 1.285, 12.27], [2.738, 0.32, 12.782], [6.124, 3.705, 12.784], [0.197, 6.437, 13.362], [3.581, 3.055, 13.36], [4.399, 5.504, 14.06], [1.015, 2.119, 14.061], [5.284, 1.278, 14.745], [1.897, 4.662, 14.75], [6.057, 3.862, 15.345], [2.671, 0.479, 15.338], [0.167, 6.366, 16.004], [3.552, 2.982, 16.01], [4.43, 5.491, 16.62], [1.045, 2.103, 16.626], [5.219, 1.314, 17.277], [1.832, 4.705, 17.298], [6.096, 3.828, 17.922], [2.706, 0.436, 17.909], [3.593, 2.95, 18.58], [0.202, 6.318, 18.582], [4.375, 5.552, 19.166], [1.011, 2.168, 19.174]]}}], "notes_on_the_results": {"notes": ["in cells 1 and 2 the two interfaces together are rich in the semiconductor's anions, as the search could choose among a face's endings and add atoms; a real contact with fewer to draw on could have another barrier", "at hole barriers under 0.23 eV the Fermi level is inside r²SCAN's own valence band, whose holes may hold the barrier up", "the search could add or remove atoms at the chemical potentials given, as if from a reservoir, and the interface energy includes what that gained; had the two crystals been their only source, with pure elements left over, the same cells would give 1.76 J/m², or less if those elements reacted in turn"]}, "run_times": ["structure search with the learned potential PET-MAD, 4 runs (104 to 155 atoms): 510 to 1,112 s each on 16 vCPUs (AMD EPYC, Intel Xeon).", "r²SCAN relaxation in our DFT code, 2 runs (104 to 108 atoms): 78 to 207 s each on 16 vCPUs (Intel Xeon).", "r²SCAN single point in our DFT code (108 atoms): 510 s on 16 vCPUs (Intel Xeon).", "r²SCAN single point in our DFT code (104 atoms): 85 s on 16 vCPUs (AMD EPYC)."]}